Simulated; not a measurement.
{"formula": "Rb3Hg2Cl2F5", "space_group": "I4/mmm", "property": "Bader charges", "method": {"name": "r²SCAN, with Bader's analysis of the density", "program": "our DFT code", "known_error": "In our tests on over 100 crystals, our DFT code's and VASP's mean charges of an element differed by 0.01 e in the median, and by about 0.3 e at most, in perchlorates, where our DFT code's match a calculation with all the electrons."}, "notes": ["A Bader charge is not an oxidation state: in a salt it's usually smaller, and in an alloy it also counts how the atoms share the space.", "Our own script averages the atoms' charges, and gives any maximum of the density on a bond between two like atoms of a non-metal or metalloid to those atoms.", "The values leave out spin–orbit coupling.", "The remaining notes are on the crystal's structure and ground state.", "The gap of a halide in r²SCAN is typically 25 to 35% too narrow, by our tests."], "values": {"mean_charges_e": {"Rb": 0.89, "Hg": 1.21, "Cl": -0.66, "F": -0.76}, "mean_basin_volumes_Å3": {"Rb": 26.3, "Hg": 17.8, "Cl": 35.0, "F": 15.6}}, "structure": {"cell": {"a": 4.664, "c": 24.227}, "sites": [["Rb", "2a", 0, 0, 0], ["Rb", "4e", 0, 0, 0.1643], ["Hg", "4e", 0, 0, 0.4078], ["Cl", "4e", 0, 0, 0.3038], ["F", "2b", 0, 0, 0.5], ["F", "8g", 0, 0.5, 0.0858]], "relaxed_in": "r²SCAN", "starting_structure": "a calculated one from the Alexandria database"}, "ground_state": {"method": "r²SCAN", "program": "our DFT code", "energy_above_hull_meV_per_atom": 1, "magnetic_order": "none"}, "run_times": {"this_property": ["Our DFT code, r²SCAN single point with Bader charges (12 atoms, 144 k-points): 16 s on 4 vCPUs (Intel Xeon)."]}}